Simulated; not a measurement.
{"formula": "SrCuSb", "space_group": "P-6m2", "property": "plasma frequency and Fermi velocity", "method": {"name": "r²SCAN+rVV10", "program": "The DFT code and BoltzTraP2 26.3.1", "known_error": "In our tests on 28 metals, its plasma frequencies missed the measured ones by 13% in the median and were mostly too high, most of all in the magnets Fe and FeSn, at 1.7 and 2.6 times the measured."}, "notes": ["BoltzTraP2 interpolated the bands from 216 irreducible k-points. The sums over the Fermi surface are at 300 K, without spin–orbit coupling. The plasma frequency is Drude's, unscreened. All electrons are taken to have one mean free path λ, which isn't calculated. Correlations that make electrons heavier are left out."], "caution": "The crystal's structure or ground state is in some doubt; see the notes after the results.", "values": {"plasma_frequency_eV": 1.94, "rms_fermi_velocity_1e5_m_per_s": 4.26, "resistivity_times_mean_free_path_1e-16_ohm_m2": 62.6, "lowest_plasma_frequency_eV": 1.45, "highest_plasma_frequency_eV": 2.14, "resistivity_times_mean_free_path_along_best_axis_1e-16_ohm_m2": 56.6, "resistivity_times_mean_free_path_along_worst_axis_1e-16_ohm_m2": 79.3}, "structure": {"cell": {"a": 4.444, "c": 4.551}, "sites": [["Sr", "1a", 0, 0, 0], ["Cu", "1d", "1/3", "2/3", 0.5], ["Sb", "1f", "2/3", "1/3", 0.5]], "relaxed_in": "r²SCAN+rVV10", "starting_structure": "a calculated one from the Alexandria database"}, "ground_state": {"method": "r²SCAN+rVV10", "program": "dft", "energy_above_hull_meV_per_atom": 36, "magnetic_order": "none"}, "notes_on_the_results": {"notes": ["The plasma frequency is 2.14 eV in the ab plane and 1.45 along c, with a root mean square of 1.94. On their own k-mesh, these sums have 0.20 states per eV and atom at the Fermi level.", "The resistivity times λ is 56.6 × 10⁻¹⁶ Ω m² in the ab plane and 79.3 along c, with a harmonic mean of 62.6.", "The remaining notes are on the crystal's structure and ground state.", "The crystal lies 36 meV per atom above another structure of this formula, one from the Materials Project in space group P6_3/mmc."]}, "run_times": {"this_property": ["r²SCAN+rVV10 single point with band energies, 3 runs (3 atoms, 9×9×9 k-mesh): from 10 s (bands at 96 k-points) to 13 s (bands at 320 k-points) on 4 vCPUs (AMD EPYC), summing to 34 s.", "BoltzTraP2, band interpolation and Boltzmann transport, 2 runs (3 atoms, 3 bands): 5 s (96 irreducible k-points) and 5 s (216 irreducible k-points) on 4 vCPUs (Intel Xeon).", "Together these used 2.9 vCPU-minutes."]}}